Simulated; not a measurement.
{"series": "Permittivity and gap: a (111) superlattice of rock-salt MgO and another oxide, with 3 and 1 planes of cations in turn, stress-free", "what_changes": "that oxide", "about": "These values are gathered from the members' own records, and the series may have further members that aren't given here. A pair of members is compared in the methods that have both. The methods disagree on it if two put it in opposite orders, each by more than any stated margin, and it's otherwise too close to tell if one is within that margin. Signs are counted likewise. A percentage is null where the mean size is within the margin. Agreement between methods doesn't show that they're right.", "quantities": [{"quantity": "1000 over the static permittivity normal to the layers", "methods_and_checks": ["DFT in VASP at 0 K, in small ordered cells, from structures that the learned potential PET-MAD proposed. Each functional has its own relaxations. Of the checks against measurements that bear on such cells, r²SCAN+rVV10 passed 2 and missed none, as the members' records say. None was of a superlattice. Measured films of about Mg₁₃Be₃O₁₆ have a permittivity of 18 (Lee and others), nearly twice MgO's, which this method misses: r²SCAN+rVV10 gives about 9.6, against MgO's 9.5."], "members": [{"member": "BeO", "note": "Its own record lists a doubt.", "r²SCAN+rVV10": 92.1, "PBEsol": 87.6, "LDA": 95.6}, {"member": "CaO", "r²SCAN+rVV10": 88.3, "PBEsol": 82.6, "LDA": 88.0}, {"member": "ZnO", "r²SCAN+rVV10": 90.1, "PBEsol": 83.3, "LDA": 89.7}], "agreement": {"margin": 0.7, "all methods": {"on_each_member's_sign": {"agree": 3, "disagree": 0}, "on_each_pair's_order": {"agree": 2, "disagree": 0, "too_close_to_tell": 1}}, "PBEsol against r²SCAN+rVV10": {"on_each_member's_sign": {"agree": 3, "disagree": 0}, "on_each_pair's_order": {"agree": 2, "disagree": 0, "too_close_to_tell": 1}, "mean_difference": -5.67, "mean_absolute_difference_as_percent_of_the_mean_size": 6.3, "mean_absolute_difference_in_changes_between_members_as_percent_of_their_mean_size": 60.5}, "LDA against r²SCAN+rVV10": {"on_each_member's_sign": {"agree": 3, "disagree": 0}, "on_each_pair's_order": {"agree": 3, "disagree": 0}, "mean_difference": 0.933, "mean_absolute_difference_as_percent_of_the_mean_size": 1.6, "mean_absolute_difference_in_changes_between_members_as_percent_of_their_mean_size": 102.6}}}, {"quantity": "1000 over the mean static permittivity", "methods_and_checks": ["DFT in VASP at 0 K, in small ordered cells, from structures that the learned potential PET-MAD proposed. Each functional has its own relaxations. Of the checks against measurements that bear on such cells, r²SCAN+rVV10 passed 2 and missed none, as the members' records say. None was of a superlattice. Measured films of about Mg₁₃Be₃O₁₆ have a permittivity of 18 (Lee and others), nearly twice MgO's, which this method misses: r²SCAN+rVV10 gives about 9.6, against MgO's 9.5."], "members": [{"member": "BeO", "note": "Its own record lists a doubt.", "r²SCAN+rVV10": 92.0, "PBEsol": 86.7, "LDA": 94.3}, {"member": "CaO", "r²SCAN+rVV10": 88.2, "PBEsol": 82.6, "LDA": 88.2}, {"member": "ZnO", "r²SCAN+rVV10": 83.5, "PBEsol": 76.4, "LDA": 82.3}], "agreement": {"margin": 0.7, "all methods": {"on_each_member's_sign": {"agree": 3, "disagree": 0}, "on_each_pair's_order": {"agree": 3, "disagree": 0}}, "PBEsol against r²SCAN+rVV10": {"on_each_member's_sign": {"agree": 3, "disagree": 0}, "on_each_pair's_order": {"agree": 3, "disagree": 0}, "mean_difference": -6.0, "mean_absolute_difference_as_percent_of_the_mean_size": 6.8, "mean_absolute_difference_in_changes_between_members_as_percent_of_their_mean_size": 21.2}, "LDA against r²SCAN+rVV10": {"on_each_member's_sign": {"agree": 3, "disagree": 0}, "on_each_pair's_order": {"agree": 3, "disagree": 0}, "mean_difference": 0.367, "mean_absolute_difference_as_percent_of_the_mean_size": 1.3, "mean_absolute_difference_in_changes_between_members_as_percent_of_their_mean_size": 41.2}}}, {"quantity": "the permittivity between fields of ±1 MV/cm normal to the layers", "methods_and_checks": ["DFT in VASP at 0 K, in small ordered cells, from structures that the learned potential PET-MAD proposed. Each functional has its own relaxations. For such cells it has no check against measurements."], "members": [{"member": "BeO", "note": "Its own record lists a doubt.", "r²SCAN+rVV10": 10.9, "PBEsol": 11.4, "LDA": 10.5}, {"member": "CaO", "r²SCAN+rVV10": 11.4, "PBEsol": 12.1, "LDA": 11.4}, {"member": "ZnO", "r²SCAN+rVV10": 11.1, "PBEsol": 12.0, "LDA": 11.2}], "agreement": {"margin": 0.3, "all methods": {"on_each_member's_sign": {"agree": 3, "disagree": 0}, "on_each_pair's_order": {"agree": 1, "disagree": 0, "too_close_to_tell": 2}}, "PBEsol against r²SCAN+rVV10": {"on_each_member's_sign": {"agree": 3, "disagree": 0}, "on_each_pair's_order": {"agree": 1, "disagree": 0, "too_close_to_tell": 2}, "mean_difference": 0.7, "mean_absolute_difference_as_percent_of_the_mean_size": 6.3, "mean_absolute_difference_in_changes_between_members_as_percent_of_their_mean_size": 80.0}, "LDA against r²SCAN+rVV10": {"on_each_member's_sign": {"agree": 3, "disagree": 0}, "on_each_pair's_order": {"agree": 1, "disagree": 0, "too_close_to_tell": 2}, "mean_difference": -0.1, "mean_absolute_difference_as_percent_of_the_mean_size": 1.5, "mean_absolute_difference_in_changes_between_members_as_percent_of_their_mean_size": 100.0}}}, {"quantity": "the gap, in eV", "methods_and_checks": ["DFT in VASP at 0 K, in small ordered cells, from structures that the learned potential PET-MAD proposed. Each functional has its own relaxations, but for the hybrids and any G₀W₀, which are on the r²SCAN+rVV10 structures. Of the checks against measurements that bear on such cells, HSE06 passed 1 and missed none, as the members' records say. None was of a superlattice."], "members": [{"member": "BeO", "note": "Its own record lists a doubt.", "r²SCAN+rVV10": 5.59, "PBEsol": 4.55, "LDA": 4.91, "HSE06": 6.55, "dielectric-dependent hybrid": 7.99}, {"member": "CaO", "r²SCAN+rVV10": 4.87, "PBEsol": 4.32, "LDA": 4.24, "HSE06": 6.1, "dielectric-dependent hybrid": 7.27}, {"member": "ZnO", "r²SCAN+rVV10": 4.15, "PBEsol": 3.28, "LDA": 3.59, "HSE06": 5.29, "dielectric-dependent hybrid": 6.36}], "agreement": {"margin": 0.02, "all methods": {"on_each_member's_sign": {"agree": 3, "disagree": 0}, "on_each_pair's_order": {"agree": 3, "disagree": 0}}, "PBEsol against r²SCAN+rVV10": {"on_each_member's_sign": {"agree": 3, "disagree": 0}, "on_each_pair's_order": {"agree": 3, "disagree": 0}, "mean_difference": -0.82, "mean_absolute_difference_as_percent_of_the_mean_size": 16.8, "mean_absolute_difference_in_changes_between_members_as_percent_of_their_mean_size": 34.0}, "LDA against r²SCAN+rVV10": {"on_each_member's_sign": {"agree": 3, "disagree": 0}, "on_each_pair's_order": {"agree": 3, "disagree": 0}, "mean_difference": -0.623, "mean_absolute_difference_as_percent_of_the_mean_size": 12.8, "mean_absolute_difference_in_changes_between_members_as_percent_of_their_mean_size": 8.3}, "HSE06 against r²SCAN+rVV10": {"on_each_member's_sign": {"agree": 3, "disagree": 0}, "on_each_pair's_order": {"agree": 3, "disagree": 0}, "mean_difference": 1.11, "mean_absolute_difference_as_percent_of_the_mean_size": 22.8, "mean_absolute_difference_in_changes_between_members_as_percent_of_their_mean_size": 18.7}, "dielectric-dependent hybrid against r²SCAN+rVV10": {"on_each_member's_sign": {"agree": 3, "disagree": 0}, "on_each_pair's_order": {"agree": 3, "disagree": 0}, "mean_difference": 2.34, "mean_absolute_difference_as_percent_of_the_mean_size": 48.0, "mean_absolute_difference_in_changes_between_members_as_percent_of_their_mean_size": 13.2}}}]}